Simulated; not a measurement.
{"formula": "Sr2SeS", "space_group": "R-3m", "property": "electronic permittivity and Born charges", "method": {"name": "HSE06 perturbation theory, with the ions held, on the structure from r²SCAN+rVV10", "program": "dft", "known_error": "In our tests of HSE06 on 19 crystals without moments, the electronic permittivity was typically 2% from the measured one, and at worst 35% too low."}, "notes": ["The indices and the reflectance, at normal incidence, hold well below the gap and above the vibrations, and the polarisability is by Clausius and Mossotti's relation. A single permittivity is a mean over directions, and the single index and the reflectance follow from the mean electronic permittivity. The principal indices are listed lowest first, and the birefringence is their spread.", "Tensors have x along a and y in the plane of a and b, and a Born tensor is that of the atom at its site's listed position, with a row for each direction of the field.", "The structure's stability wasn't tested in HSE06.", "The remaining notes are on the crystal's structure and ground state.", "The gap in r²SCAN+rVV10 is typically 20 to 30% too narrow, by our tests."], "caution": "Some of these results are doubtful; see the notes after them.", "values": {"electronic_permittivity": 4.45, "refractive_index": 2.11, "principal_refractive_indices": [2.107, 2.111, 2.111], "birefringence": 0.004, "reflectance_below_the_gap": 0.127, "electronic_polarisability_Å3_per_formula_unit": 14.7, "electronic_permittivity_tensor": [[4.46, 0, 0], [0, 4.46, 0], [0, 0, 4.44]], "born_charges_e": [{"site": "Sr", "mean": 2.35, "tensor": [[2.35, 0, 0], [0, 2.35, 0], [0, 0, 2.36]]}, {"site": "Se", "mean": -2.28, "tensor": [[-2.29, 0, 0], [0, -2.29, 0], [0, 0, -2.26]]}, {"site": "S", "mean": -2.43, "tensor": [[-2.41, 0, 0], [0, -2.41, 0], [0, 0, -2.45]]}]}, "structure": {"cell": {"a": 4.332, "c": 21.243}, "sites": [["Sr", "6c", 0, 0, 0.2473], ["Se", "3a", 0, 0, 0], ["S", "3b", 0, 0, 0.5]], "relaxed_in": "r²SCAN+rVV10", "starting_structure": "a calculated one from the Materials Project"}, "ground_state": {"method": "r²SCAN+rVV10", "program": "dft", "energy_above_hull_meV_per_atom": 6, "magnetic_order": "none"}, "notes_on_the_results": {"notes": ["Those differ slightly, which adds to the error of any difference between the runs, and can by itself fail a check.", "The field's first k-mesh was too coarse, so HSE06's response is from a finer one."]}, "run_times": {"this_property": ["HSE06 single point (4 atoms, 25 k-points): 5 s on 16 vCPUs (Intel Xeon).", "HSE06 DFPT permittivity and Born charges with their ground state (4 atoms, 25 k-points): 77 s on 16 vCPUs (AMD EPYC).", "HSE06 DFPT permittivity and Born charges with their ground state (4 atoms, 108 k-points, further k-points of its own for the field's response): 67 s on 16 vCPUs (Intel Xeon).", "Together these used 40 vCPU-minutes."]}}